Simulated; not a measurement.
{"formula": "C8H8F4I2N2", "space_group": "P2_1/c", "property": "relaxed structure and formation energy", "method": {"name": "r²SCAN+rVV10", "program": "dft", "known_error": "On molecular and organic crystals with hydrogen in our tests, none with a Hubbard U, it put 14 formation energies 0.1 eV per atom below their measured enthalpies, and made volumes 5% too small, on average. Its competing phases and elements may have used any of our builds. Put on one zero, their energies agreed within 0.13 meV per atom in nine of ten, but about one magnetic run in fifty ended in another state."}, "notes": ["The values with spin–orbit coupling rest on a further run, with no atom moved. All the others leave it out.", "The hull is built from a list of measured and predicted phases of these elements, in the same method. Most of those were relaxed by a learned potential and then loosely by DFT, which in a few left the potential's cell as it was.", "The formation energy leaves out zero-point energy, which matters with so much hydrogen.", "The cohesive energy is relative to free atoms, and not to free molecules.", "An organic compound can lie far above the hull and still keep, since its bonds change only over high barriers.", "The groups are judged by their atoms' distances, and leave out bonds to metals.", "A label such as C1 counts that element's sites, in the structure's order.", "The formation energy is relative to graphite, H₂ molecules, N₂ molecules, solid I₂ and F₂ molecules.", "Our list of phases has no other structure of this formula, so none was compared.", "In a crystal of molecules, the gap in r²SCAN+rVV10 was typically 35 to 45% narrower than by G₀W₀ in our tests.", "With spin–orbit coupling a gap in r²SCAN+rVV10 is usually too narrow, so it needn't be nearer the real one than the gap without."], "structure": {"cell": {"a": 7.614, "b": 6.253, "c": 14.491, "beta": 118.24}, "sites": [["C", "4e", 0.0032, 0.1145, 0.1245], ["C", "4e", 0.0588, 0.0295, 0.9715], ["C", "4e", 0.1054, 0.572, 0.318], ["C", "4e", 0.4627, 0.0833, 0.4556], ["H", "4e", -0.0196, 0.2169, 0.6015], ["H", "4e", 0.0321, 0.1967, 0.9467], ["H", "4e", 0.1624, 0.096, 0.179], ["H", "4e", 0.2186, 0.0124, 0.0241], ["N", "4e", 0.1923, 0.538, 0.2725], ["I", "4e", 0.3911, 0.5508, 0.1408], ["F", "4e", 0.2644, 0.0589, 0.3953], ["F", "4e", 0.4959, 0.2198, 0.9976]], "relaxed_in": "r²SCAN+rVV10", "before_relaxation": {"source": "a measured one from the Crystallography Open Database", "space_group": "P2_1/c", "cell": {"a": 7.752, "b": 6.356, "c": 14.518, "beta": 116.98}, "sites": [["C", "4e", 0.0073, 0.1141, 0.1254], ["C", "4e", 0.0569, 0.028, 0.97], ["C", "4e", 0.099, 0.5763, 0.3154], ["C", "4e", 0.4653, 0.0822, 0.4562], ["H", "4e", 0.004, 0.228, 0.609], ["H", "4e", 0.049, 0.164, 0.957], ["H", "4e", 0.147, 0.094, 0.172], ["H", "4e", 0.201, 0.014, 0.025], ["N", "4e", 0.1848, 0.5471, 0.2695], ["I", "4e", 0.3932, 0.5557, 0.1402], ["F", "4e", 0.2722, 0.0572, 0.3983], ["F", "4e", 0.4941, 0.2239, 0.9985]]}}, "values": {"formation_energy_eV_per_atom": -0.354, "energy_above_hull_meV_per_atom": 365, "cohesive_energy_eV_per_atom": 4.37, "band_gap_eV": 4.0, "gap_is_direct": false, "least_direct_gap_eV": 4.02, "density_g_per_cm3": 2.52, "volume_Å3_per_atom": 12.66, "magnetic_order": "none", "formation_energy_with_spin_orbit_eV_per_atom": -0.353, "band_gap_with_spin_orbit_eV": 3.8, "least_direct_gap_with_spin_orbit_eV": 3.82, "covalent_groups_of_non_metals_per_formula_unit": {"C6H8N2": 1, "C2F4I2": 1}, "dimensions_of_bonding": 0, "is_polar": false, "nearest_neighbours_Å": {"C–H": 1.09, "C–N": 1.15, "C–F": 1.34, "C–I": 2.17}, "neighbours": {"C1 and C2": "2 H at 1.09 to 1.10 Å (106 to 107° apart) and 2 C at 1.45 to 1.53 Å (C–C–C 110 to 114°)", "C3": "1 N at 1.15 Å and 1 C at 1.45 Å (N–C–C 180°)", "C4": "2 F at 1.34 and 1.35 Å (108° apart), 1 C at 1.54 Å and 1 I at 2.17 Å", "H1, H2, H3 and H4": "1 C at 1.09 to 1.10 Å", "N": "1 C at 1.15 Å", "I": "1 C at 2.17 Å", "F1 and F2": "1 C at 1.34 to 1.35 Å"}, "lowest_mixture_of_other_formulas": [{"formula": "NH4(HF)3F", "space_group": "R3c", "share_of_atoms": 0.333, "formation_energy_eV_per_atom": -1.365, "structure_is_from": "the Materials Project"}, {"formula": "C", "share_of_atoms": 0.333}, {"formula": "NH4HF2", "space_group": "Pmna", "share_of_atoms": 0.222, "formation_energy_eV_per_atom": -1.183, "structure_is_from": "the Materials Project"}, {"formula": "I2", "share_of_atoms": 0.083}, {"formula": "N2", "space_group": "P4_2/mnm", "share_of_atoms": 0.028, "formation_energy_eV_per_atom": -0.047, "structure_is_from": "the Materials Project"}], "energy_above_that_mixture_meV_per_atom": 365}, "measured": ["Measured at 90 K: a = 7.752 Å, b = 6.356 Å, c = 14.518 Å and β = 116.98° (Metrangolo et al., Chemical communications (Cambridge, England), 2004; COD 7102702). The relaxed volume is 4.7% smaller. In the measured cell, the relaxed fractional coordinates put every atom but H within 0.08 Å of its measured place, and every H within 0.26 Å. A measured place of H is often rough, above all where it was found with X-rays, which hardly see H and put it too near the atom that it is bonded to.", "Measured: volume 13.28 Å³/atom (90 K, diffraction)."], "notes_on_the_results": {"notes": ["DFT reaches this structure both by itself and after a learned potential has taken the relaxation's first steps. No distortion of lower symmetry was looked for, except any that an order of spins or orbitals brings, so the crystal may be unstable against one.", "The strongest bonds, judged by their lengths, form separate C₆H₈N₂ and C₂I₂F₄ groups, and the shortest contact between those is H–F at 2.56 Å. Between atoms other than H it is F–F at 2.75 Å.", "No moments survive from a start with parallel spins.", "The band gap is indirect, from the zone-boundary point k = (0.5, 0, 0) to Γ. The least direct gap lies at the zone-boundary point k = (0.5, 0, 0). Here k is in the reciprocal axes of the conventional cell."]}, "run_times": {"relaxation_and_ground_state": ["The learned potential PET-MAD, first guess at the structure, which DFT may not use (48 atoms): 19 s on 4 vCPUs (AMD EPYC).", "r²SCAN+rVV10 single point, 3 runs (48 atoms): from 5 s (12 k-points) to 13 s (18 k-points, spin-polarised) on 16 vCPUs (AMD EPYC), summing to 29 s.", "r²SCAN+rVV10 relaxation, 5 runs (48 atoms): from 7 s (18 k-points, 2 steps) to 37 s (18 k-points, 12 steps) on 16 vCPUs, summing to 93 s.", "r²SCAN+rVV10 single point with band energies, 2 runs (48 atoms, 18 k-points): 10 s (bands at 32 k-points) and 22 s (bands at 58 k-points) on 16 vCPUs.", "r²SCAN+rVV10+SOC single point with band energies, 2 runs (48 atoms, 12 k-points): 16 s (with a search for the band edges over many further k-points) and 21 s (bands at 14 k-points) on 16 vCPUs.", "Together these used 52 vCPU-minutes."]}}